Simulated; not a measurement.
{"series": "Capture at the (-1/-2) level of Be_C in diamond, alone and with a neighbouring defect", "what_changes": "the neighbour", "about": "These values are gathered from the members' own records, and the series may have further members that aren't given here. A pair of members is compared in the methods that have both. The methods disagree on it if two put it in opposite orders, each by more than any stated margin, and it's otherwise too close to tell if one is within that margin. Signs are counted likewise. A percentage is null where the mean size is within the margin. Agreement between methods doesn't show that they're right.", "quantities": [{"quantity": "the level above the valence band, in eV", "methods_and_checks": ["DFT, in supercells of 120 to 224 sites, with the screened hybrid HSE06, r²SCAN with 1/ε∞ of exact exchange (DD-r²SCAN), the middle-range hybrid HISS and plain r²SCAN. Each has its own band edges and its own curves, along the line between the two charges' minima. A small v is a vacancy. HSE06's levels passed their lab check, missing 55 measured ones, mostly in Si, Ge and GaN, by 0.13 eV on average (10% of the gap), while HISS's and r²SCAN's failed it. HSE06's differences within a host missed by 0.14 eV, nearly their own mean size, its only three in oxides were about 0.4 eV too shallow, and no gate oxide or silicon nitride was checked."], "members": [{"member": "Be_C", "HSE06": 2.25, "DD-r²SCAN": 2.38, "HISS": 2.57, "r²SCAN": 1.82}, {"member": "Be_C–v_C", "note": "Its own record has further notes.", "HSE06": 2.67, "DD-r²SCAN": 2.68, "HISS": 2.76, "r²SCAN": 2.32}, {"member": "Be_C–Be_C", "note": "Its own record has further notes.", "HSE06": 1.74, "DD-r²SCAN": 1.84, "HISS": 1.9}, {"member": "B_C–Be_C", "note": "Its own record has further notes.", "HSE06": 3.45, "DD-r²SCAN": 3.46, "HISS": 3.79, "r²SCAN": 2.87}, {"member": "Be_C–O_C", "note": "Its own record has further notes.", "HSE06": 4.56, "DD-r²SCAN": 4.78, "HISS": 5.09, "r²SCAN": 4.04}, {"member": "Be_C–Mg_C", "HSE06": 3.16, "DD-r²SCAN": 3.29, "HISS": 3.46, "r²SCAN": 2.73}, {"member": "Be_C–Si_C", "note": "Its own record has further notes.", "HSE06": 4.41, "DD-r²SCAN": 4.58, "HISS": 4.83, "r²SCAN": 3.93}, {"member": "Be_C–Ge_C", "note": "Its own record has further notes.", "HSE06": 4.29, "DD-r²SCAN": 4.44, "HISS": 4.68, "r²SCAN": 3.78}, {"member": "Be_C–Sn_C", "note": "Its own record has further notes. It's outside the gap in r²SCAN.", "HSE06": 5.28, "DD-r²SCAN": 5.46, "HISS": 5.73, "r²SCAN": 4.78}]}, {"quantity": "the mean of the two charges' relaxation energies, in eV", "methods_and_checks": ["DFT, in supercells of 120 to 224 sites, with the screened hybrid HSE06, r²SCAN with 1/ε∞ of exact exchange (DD-r²SCAN), the middle-range hybrid HISS and plain r²SCAN. Each has its own band edges and its own curves, along the line between the two charges' minima. A small v is a vacancy. These missed their lab check: 20 in HSE06, mostly in GaN, were too large by 0.17 eV on average (53% of their mean), as an offset and not a factor, though changes within a host were good to 28%."], "members": [{"member": "Be_C", "HSE06": 0.34, "DD-r²SCAN": 0.36, "HISS": 0.41}, {"member": "Be_C–v_C", "note": "Its own record has further notes.", "DD-r²SCAN": 0.14, "HISS": 0.2}, {"member": "Be_C–Be_C", "note": "Its own record has further notes.", "HSE06": 0.32, "DD-r²SCAN": 0.34, "HISS": 0.47}, {"member": "B_C–Be_C", "note": "Its own record has further notes.", "HSE06": 0.56, "DD-r²SCAN": 0.58, "HISS": 0.65, "r²SCAN": 0.51}, {"member": "Be_C–O_C", "note": "Its own record has further notes.", "HSE06": 0.24, "HISS": 0.28, "r²SCAN": 0.2}, {"member": "Be_C–Mg_C", "HSE06": 0.18, "DD-r²SCAN": 0.19, "HISS": 0.22, "r²SCAN": 0.13}, {"member": "Be_C–Si_C", "note": "Its own record has further notes.", "HSE06": 0.43, "DD-r²SCAN": 0.43, "HISS": 0.45, "r²SCAN": 0.41}, {"member": "Be_C–Ge_C", "note": "Its own record has further notes.", "HSE06": 0.42, "DD-r²SCAN": 0.42, "HISS": 0.44, "r²SCAN": 0.4}, {"member": "Be_C–Sn_C", "note": "Its own record has further notes.", "HSE06": 0.44, "DD-r²SCAN": 0.44, "HISS": 0.48, "r²SCAN": 0.37}]}, {"quantity": "the classical barrier to capturing an electron, in eV, where the level is in the gap and the curves give one under 2.5", "methods_and_checks": ["DFT, in supercells of 120 to 224 sites, with the screened hybrid HSE06, r²SCAN with 1/ε∞ of exact exchange (DD-r²SCAN), the middle-range hybrid HISS and plain r²SCAN. Each has its own band edges and its own curves, along the line between the two charges' minima. A small v is a vacancy. These missed their lab check: half of 16 in HSE06 were 0.12 to 2.3 eV where the measured activation energy is under 0.09, so a high one doesn't show that the real capture is slow."], "members": [{"member": "Be_C", "note": "HSE06's is over 2.5."}, {"member": "Be_C–v_C", "note": "Its own record has further notes. HSE06's is not found, as the level stops moving."}, {"member": "Be_C–Be_C", "note": "Its own record has further notes. HSE06's is over 2.5."}, {"member": "B_C–Be_C", "note": "Its own record has further notes. HISS's rests on an extended curve."}, {"member": "Be_C–O_C", "note": "Its own record has further notes. HSE06's is not found, as the level stops moving.", "r²SCAN": 0.04}, {"member": "Be_C–Mg_C", "note": "HSE06's is over 2.5."}, {"member": "Be_C–Si_C", "note": "Its own record has further notes.", "r²SCAN": 0.0}, {"member": "Be_C–Ge_C", "note": "Its own record has further notes.", "r²SCAN": 0.02}, {"member": "Be_C–Sn_C", "note": "Its own record has further notes.", "DD-r²SCAN": 0.06, "HISS": 0.02}]}]}